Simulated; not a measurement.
{"formula": "AuSn6Se3S2", "space_group": "C2/m", "property": "Mössbauer parameters", "of": {"nucleus": "119Sn"}, "method": {"name": "r²SCAN+rVV10", "program": "dft", "known_error": "In our tests its isomer shifts missed 27 measured ones by 0.12 mm/s on average, and its splittings were typically a quarter off, and too large for tin(II)."}, "notes": ["The parameters are for atoms at rest. Velocities are for the γ ray of 23.87 keV. The splitting has the sign of eQVzz, for the excited level's tabulated quadrupole moment Q of −132 mb (Stone, IAEA, INDC(NDS)-0833, 2021). A site's number counts its element's sites in the structure's order.", "The isomer shift is against CaSnO₃ or SnO₂, from the density at the nucleus by a straight line that is fitted to the measured shifts of 27 sites. How well it ranks similar crystals hasn't been tested.", "Spin–orbit coupling is left out, which can move the gradients at and beside Au and Sn. In our tests it moved some heavy elements' by next to nothing, and Bi's in Bi₂Se₃ by over half."], "structure": {"cell": {"a": 7.126, "b": 12.352, "c": 7.112, "beta": 108.93}, "sites": [["Au", "2a", 0, 0, 0], ["Sn", "4i", 0.244, 0, 0.7605], ["Sn", "8j", 0.2394, 0.1628, 0.2321], ["Se", "2d", 0, 0.5, 0.5], ["Se", "4h", 0, 0.1747, 0.5], ["S", "4g", 0, 0.3358, 0]], "relaxed_in": "r²SCAN+rVV10", "starting_structure": "a calculated one from the Alexandria database"}, "values": {"sites": {"Sn1": {"isomer_shift_mm_per_s": 3.24, "quadrupole_splitting_mm_per_s": 1.43, "Vzz_1e21_V_per_m2": -17.2, "asymmetry": 0.06, "Vzz_axis": "along its bonds to Au and Se"}, "Sn2": {"isomer_shift_mm_per_s": 3.31, "quadrupole_splitting_mm_per_s": 1.22, "Vzz_1e21_V_per_m2": -14.7, "asymmetry": 0.07, "Vzz_axis": "along its bonds to Au and Se"}}, "mean_isomer_shift_mm_per_s": 3.28}, "ground_state": {"method": "r²SCAN+rVV10", "program": "dft", "energy_above_hull_meV_per_atom": 79, "magnetic_order": "none"}, "notes_on_the_results": {"notes": ["By Löwdin's projections, Sn1's valence shell holds 1.81 s and 1.97 p electrons, of which the p orbital along the axis of Vzz holds 0.81 electrons, and the two across it 0.58 each on average; Sn2's valence shell holds 1.82 s and 1.92 p electrons, of which the p orbital along the axis of Vzz holds 0.77 electrons, and the two across it 0.57 each on average. These counts move charge from anions to cations, so they compare only between sites with like neighbours, and to about 0.03 electron. In our tests such counts followed large changes of a gradient, but not always those of about 10%. In a few test crystals an s electron was worth about +3.6 mm/s of shift, and a p electron −0.4."]}, "run_times": {"this_property": ["r²SCAN+rVV10 single point with electric field gradients, 2 runs (12 atoms): 10 s (288 k-points) and 41 s (9×9×9 k-mesh) on 16 vCPUs.", "r²SCAN+rVV10 single point (12 atoms, 288 k-points): 20 s on 16 vCPUs (AMD EPYC).", "Together these used 19 vCPU-minutes."]}}